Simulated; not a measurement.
{"formula": "FeB2O4", "space_group": "P-1", "property": "dielectric response", "method": {"name": "r²SCAN+U (U = 2.5 eV on Fe) finite displacements for the vibrations and the Born charges, by forces and Berry phases, and HSE06 perturbation theory for the electronic permittivity, at 0 K, in its magnetic order", "program": "dft", "known_error": "In our tests of this method on magnetic insulators in which HSE06 gave a value, most of them with a U, the electronic permittivity was typically 5% from the measured one (12 crystals, whose mean errors reached 10%), and the static one typically 7% (15, many measured at room temperature, whose mean errors reached 21%)."}, "notes": ["Perturbation theory here doesn't take r²SCAN with spin, so the electronic permittivity is HSE06's, on the same structure.", "The indices and the reflectance, at normal incidence, hold well below the gap and above the vibrations, and the polarisability is by Clausius and Mossotti's relation. A single permittivity is a mean over directions, and the single index and the reflectance follow from the mean electronic permittivity. The principal indices are listed lowest first, and the birefringence is their spread.", "Tensors have x along a and y in the plane of a and b, and a Born tensor is that of the atom at its site's listed position, with a row for each direction of the field. An element's sites are numbered in the structure's order.", "The listed frequencies are harmonic, at Γ and transverse, with each degenerate set given once. Stability away from Γ wasn't calculated.", "The remaining notes are on the crystal's structure and ground state.", "In our tests on oxides, the gap in r²SCAN with a U missed measured ones by 0.5 eV on average, and was about as often too wide as too narrow.", "r²SCAN+U can choose the wrong magnetic order, or give one to a crystal that really has none."], "values": {"static_permittivity": 9.06, "electronic_permittivity": 3.36, "ionic_permittivity": 5.7, "refractive_index": 1.83, "principal_refractive_indices": [1.812, 1.822, 1.862], "birefringence": 0.05, "reflectance_below_the_gap": 0.086, "electronic_polarisability_Å3_per_formula_unit": 5.96, "static_permittivity_tensor": [[8.03, -0.01, 0.02], [-0.01, 9.61, -0.58], [0.02, -0.58, 9.54]], "electronic_permittivity_tensor": [[3.42, -0.03, 0.06], [-0.03, 3.3, -0.03], [0.06, -0.03, 3.34]], "born_charges_e": [{"site": "Fe", "mean": 2.46, "tensor": [[2.35, -0.16, -0.11], [-0.14, 2.63, 0.04], [-0.07, 0, 2.41]]}, {"site": "B1", "mean": 2.51, "tensor": [[2.67, -0.03, 0], [0.06, 2.63, -0.25], [0.02, -0.35, 2.23]]}, {"site": "B2", "mean": 2.42, "tensor": [[2.49, 0.18, 0.02], [0.09, 2.03, -0.03], [0.04, 0.08, 2.72]]}, {"site": "O1", "mean": -1.91, "tensor": [[-1.56, 0.19, 0.33], [0.08, -2.0, -0.22], [0.26, -0.12, -2.18]]}, {"site": "O2", "mean": -1.82, "tensor": [[-2.25, 0.09, -0.45], [0.02, -1.8, 0.37], [-0.44, 0.38, -1.41]]}, {"site": "O3", "mean": -1.81, "tensor": [[-2.26, -0.34, 0.18], [-0.37, -1.22, 0.07], [0.25, 0.07, -1.96]]}, {"site": "O4", "mean": -1.84, "tensor": [[-1.43, 0.07, 0.01], [0.26, -2.27, 0.02], [-0.07, -0.07, -1.82]]}], "infrared_active_frequencies_cm-1": [204, 221, 255, 340, 346, 380, 451, 492, 639, 698, 732, 771, 887, 932, 959, 982, 1008, 1094], "permittivity_that_each_adds": [1.33, 1.01, 1.09, 0.02, 0.07, 0.06, 0.15, 0.0, 0.04, 0.03, 0.12, 0.41, 0.1, 0.3, 0.18, 0.17, 0.54, 0.08], "other_optical_frequencies_cm-1": [167, 175, 232, 282, 347, 399, 424, 446, 562, 589, 601, 628, 649, 707, 790, 853, 855, 974, 1082, 1099, 1126], "highest_polar_longitudinal_frequency_cm-1": 1246}, "structure": {"cell": {"a": 4.434, "b": 5.5, "c": 5.657, "alpha": 120.13, "beta": 89.89, "gamma": 105.55}, "sites": [["Fe", "2i", 0.255, 0.5054, 0.1626], ["B", "2i", 0.121, 0.1231, 0.4184], ["B", "2i", 0.3775, 0.8759, 0.797], ["O", "2i", 0.0215, 0.2059, 0.6975], ["O", "2i", 0.0374, 0.7812, 0.728], ["O", "2i", 0.462, 0.2177, 0.4403], ["O", "2i", 0.4789, 0.7933, -0.0043]], "relaxed_in": "r²SCAN+U (U = 2.5 eV on Fe)", "starting_structure": "a calculated one from the Materials Project"}, "ground_state": {"method": "r²SCAN+U", "program": "dft", "energy_above_hull_meV_per_atom": 17, "magnetic_order": "antiferromagnetic"}, "notes_on_the_results": {"notes": ["Of the 5.70 that the ions add to the mean permittivity, 1.33 comes from the vibration at 204 cm⁻¹ (kinetic energy 58% Fe and 34% O), 1.09 from that at 255 cm⁻¹ (49% Fe and 47% O) and 1.01 from that at 221 cm⁻¹ (58% Fe and 33% O). The polar vibrations' mean frequency, weighted by what each adds and taken over inverse squares, is 278 cm⁻¹.", "The lowest optical vibration's kinetic energy is 96% Fe, and the highest one's 63% B and 37% O.", "The structure's symmetry forbids piezoelectricity.", "For comparison, the crystal was relaxed again and calculated wholly in PBEsol, with a U of 3.5 eV on Fe. Its volume there is 0.5% smaller. Its gap on the k-mesh is then 3.06 eV. That gives a mean electronic permittivity of 3.72 and a static one of 9.65, with the lowest vibration at 163 cm⁻¹. That relaxation, and any run in PBEsol with phonons or Berry phases, count in this record's times, but not in its values."]}, "run_times": {"this_property": ["r²SCAN+U finite-difference Γ-point phonons with their ground state (28 atoms, 48 k-points, spin-polarised): 28 min on 16 vCPUs (Intel Xeon).", "r²SCAN+U single point with Berry-phase polarisation, 43 runs (28 atoms, 48 k-points, spin-polarised): 11 to 45 s each on 16 vCPUs, summing to 21 min.", "HSE06 single point (28 atoms, 12 k-points, spin-polarised): 2.7 min on 16 vCPUs (Intel Xeon).", "HSE06 DFPT permittivity and Born charges with their ground state (28 atoms, 12 k-points, spin-polarised): 14 min on 16 vCPUs (Intel Xeon).", "PBEsol+U single point, 3 runs (28 atoms, spin-polarised): from 9 s (48 k-points) to 25 s (210 k-points) on 16 vCPUs (Intel Xeon), summing to 50 s.", "PBEsol+U search for the lowest filling of the orbitals (28 atoms, 12 k-points, spin-polarised, light settings): 51 s on 4 vCPUs (Intel Xeon).", "PBEsol+U relaxation (28 atoms, 48 k-points, spin-polarised, 6 steps): 10 s on 16 vCPUs (Intel Xeon).", "PBEsol+U single point with band energies, 2 runs (28 atoms, 210 k-points, spin-polarised): 29 s (bands at 38 k-points) and 41 s (bands at 190 k-points) on 16 vCPUs (Intel Xeon).", "PBEsol+U DFPT Γ-point phonons, permittivity and Born charges with their ground state (28 atoms, 48 k-points, spin-polarised): 79 min on 16 vCPUs (Intel Xeon).", "Together these used 39 vCPU-hours."]}}